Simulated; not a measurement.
{"formula": "Ce3PuN6", "space_group": "P-1", "property": "effective masses", "method": {"name": "r²SCAN without spin–orbit coupling or phonons, as the bare bands' conductivity masses, averaged over each edge's carriers at 300 K", "program": "The DFT code and BoltzTraP2 26.3.1"}, "notes": ["A carrier's mass is the harmonic mean over directions.", "The distance to the next band is the least at one k-point, among the states within 0.1 eV of the edge.", "A density-of-states mass is that of one band with both spins which would hold as many carriers.", "The moments are held in their order, which a real crystal may have lost at 300 K. Another order, even of nearly the same energy, can halve or double a heavy mass.", "In reality an actinide's 5f bands are much changed by spin–orbit coupling and by correlation, which are left out, so the figures for any edge that is made of them are only a rough guide.", "Coordinates of k are in the reciprocal axes of the conventional cell.", "The remaining notes are on the crystal's structure and ground state.", "A partly filled 5f shell has several states in r²SCAN, and a calculation can end in one that is up to 0.1 eV per atom above the lowest, with another gap and another ranking of the magnetic orders. An order of the 5f electrons can distort a crystal far more here than it really does: in our tests it strained a cubic one by 3.5%.", "r²SCAN puts the filled 5f levels of plutonium too high and the empty ones too low, so the real gap may be much wider than r²SCAN's.", "With spin–orbit coupling a gap in r²SCAN is usually too narrow, so it needn't be nearer the real one than the gap without.", "r²SCAN can choose the wrong magnetic order, or give one to a crystal that really has none."], "caution": "Some of these results are doubtful; see the notes after them.", "structure": {"cell": {"a": 6.756, "b": 6.86, "c": 6.897, "alpha": 91.42, "beta": 90.96, "gamma": 92.17}, "sites": [["Ce", "2i", 0.0555, 0.756, 0.5617], ["Ce", "2i", 0.2489, 0.4451, 0.9489], ["Ce", "2i", 0.441, 0.9442, 0.2532], ["Pu", "1a", 0, 0, 0], ["Pu", "1h", 0.5, 0.5, 0.5], ["N", "2i", 0.0303, 0.6908, 0.8967], ["N", "2i", 0.0933, 0.9652, 0.3066], ["N", "2i", 0.2146, 0.4454, 0.5732], ["N", "2i", 0.2886, 0.0851, 0.9666], ["N", "2i", 0.412, 0.8087, 0.5562], ["N", "2i", 0.4451, 0.5905, 0.1906]], "relaxed_in": "r²SCAN", "starting_structure": "a calculated one from the Alexandria database"}, "values": {"electron_mass_mₑ": 18, "electron_masses_by_direction_mₑ": {"at 5° from b": 12, "at 15° from a": 16, "at 14° from the normal to the ab plane": 44}, "electron_density_of_states_mass_mₑ": 7.8, "effective_density_of_conduction_states_at_300_K_per_cm3": 5.5e+20, "conduction_bottom_at": "zone-boundary point k = (0.5, −0.5, 0)", "distance_to_the_next_conduction_band_of_its_spin_eV": 0.0, "distance_to_the_conduction_bottom_of_the_other_spin_eV": 0.25, "hole_mass_mₑ": 6.9, "hole_masses_by_direction_mₑ": {"at 2° from b": 2.9, "at 6° from [101]": 17, "at 4° from [10−1]": 31}, "hole_density_of_states_mass_mₑ": 5.4, "effective_density_of_valence_states_at_300_K_per_cm3": 3.2e+20, "valence_top_at": "zone-boundary point k = (0, 0.5, −0.5)", "distance_to_the_next_valence_band_of_its_spin_eV": 0.05, "distance_to_the_valence_top_of_the_other_spin_eV": 0.6}, "ground_state": {"method": "r²SCAN", "program": "dft", "energy_above_hull_meV_per_atom": 37, "magnetic_order": "ferromagnetic", "kind_of_order_is_decided_in_this_method": false}, "notes_on_the_results": {"notes": ["HSE06 puts the valence top at zone-boundary point k = (0.5, −0.5, 0.5), so the holes' masses may differ from these.", "The gap of these bands, 0.69 eV, is well under HSE06's, 1.86, so their edges may be other states than the real ones, or have other shapes.", "The conduction band may be cerium's 4f, which r²SCAN misplaces.", "The remaining notes are on the crystal's structure and ground state.", "The crystal's relaxation began in space group R-3 with 20 atoms in the primitive cell, and didn't keep that symmetry.", "The ground state's moments on plutonium are the spins alone, without the orbital moments that spin–orbit coupling brings. The real moments on plutonium, and their order, may be quite different, or they may vanish.", "The magnetic order is undecided, since the lowest states are too close to rank with confidence.", "The gap depends on the order: in r²SCAN and on the same k-points, another state, with opposed spins and no net moment, has a gap that is 0.13 eV wider."], "on_the_method": {"known_error": "We have no test on magnets or on bands as narrow as its electrons' and holes', whose masses depend strongly on the functional, and whose real carriers often hop as small polarons."}}, "run_times": {"this_property": ["r²SCAN single point with band energies, 4 runs (20 atoms, 128 k-points, spin-polarised): from 2.3 min (bands at 85 k-points) to 7.4 min (bands at 296 k-points) on 16 vCPUs, summing to 18 min.", "BoltzTraP2, band interpolation and Boltzmann transport (20 atoms, 44 bands, 341 irreducible k-points): 9 s on 4 vCPUs (AMD EPYC).", "Together these used 4.9 vCPU-hours."]}}